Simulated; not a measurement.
{"formula": "Pb2(SO4)F2", "space_group": "C2/c", "property": "electronic permittivity and Born charges", "method": {"name": "HSE06 perturbation theory, with the ions held, on the structure from r²SCAN", "program": "dft", "known_error": "In our tests of HSE06 on 19 crystals without moments, the electronic permittivity was typically 2% from the measured one, and at worst 35% too low."}, "notes": ["The indices and the reflectance, at normal incidence, hold well below the gap and above the vibrations, and the polarisability is by Clausius and Mossotti's relation. A single permittivity is a mean over directions, and the single index and the reflectance follow from the mean electronic permittivity. The principal indices are listed lowest first, and the birefringence is their spread.", "Tensors have x along a and y in the plane of a and b, and a Born tensor is that of the atom at its site's listed position, with a row for each direction of the field. An element's sites are numbered in the structure's order.", "The structure's stability wasn't tested in HSE06.", "The values leave out spin–orbit coupling.", "The remaining notes are on the crystal's structure and ground state.", "The gap in r²SCAN is typically 20 to 30% too narrow, by our tests.", "With spin–orbit coupling a gap in r²SCAN is usually too narrow, so it needn't be nearer the real one than the gap without."], "structure": {"cell": {"a": 14.317, "b": 4.434, "c": 8.643, "beta": 107.91}, "sites": [["Pb", "8f", 0.155, -0.0118, 0.0765], ["S", "4e", 0, 0.5463, 0.25], ["O", "8f", -0.0054, 0.2562, 0.6077], ["O", "8f", 0.0899, 0.3609, 0.2874], ["F", "8f", 0.2471, 0.4677, 0.1209]], "relaxed_in": "r²SCAN", "starting_structure": "a measured one from the Crystallography Open Database"}, "values": {"electronic_permittivity": 3.37, "refractive_index": 1.83, "principal_refractive_indices": [1.832, 1.833, 1.839], "birefringence": 0.007, "reflectance_below_the_gap": 0.087, "electronic_polarisability_Å3_per_formula_unit": 13.7, "electronic_permittivity_tensor": [[3.38, 0, 0.01], [0, 3.36, 0], [0.01, 0, 3.36]], "born_charges_e": [{"site": "Pb", "mean": 3.37, "tensor": [[3.47, 0.07, 0.05], [0.03, 3.29, 0.17], [0.06, -0.03, 3.35]]}, {"site": "S", "mean": 4.08, "tensor": [[3.51, 0, -0.18], [0, 4.55, 0], [-0.24, 0, 4.19]]}, {"site": "O1", "mean": -1.93, "tensor": [[-1.69, 0.24, 0.08], [0.25, -1.87, -1.04], [0.09, -1.09, -2.24]]}, {"site": "O2", "mean": -1.79, "tensor": [[-2.0, 0.85, -0.14], [0.89, -1.88, 0.29], [-0.12, 0.24, -1.49]]}, {"site": "F", "mean": -1.69, "tensor": [[-1.53, -0.2, 0.1], [-0.16, -1.81, -0.08], [0.09, 0.01, -1.71]]}]}, "measured": ["Measured: refractive index 1.873 (grandreefite, single crystal, at 589 nm, middle principal value).", "Measured: refractive index 1.872 (grandreefite, single crystal, at 589 nm, least principal value).", "Measured: refractive index 1.897 (grandreefite, single crystal, at 589 nm, greatest principal value)."], "ground_state": {"method": "r²SCAN", "program": "dft", "energy_above_hull_meV_per_atom": 0, "magnetic_order": "none"}, "run_times": {"this_property": ["HSE06 single point (18 atoms, 12 k-points): 9 s on 16 vCPUs (AMD EPYC).", "HSE06 DFPT permittivity and Born charges with their ground state (18 atoms, 12 k-points, further k-points of its own for the field's response): 34 s on 16 vCPUs (AMD EPYC).", "Together these used 11 vCPU-minutes."]}}